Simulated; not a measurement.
{"material": "P6₃/mmc Ta₄AlC₃(0001) on Pm-3m YMg(111)", "family": "joints between two conductors", "design": {"substrate": "YMg", "film": "Ta4AlC3", "fit": 1}, "method": "One abrupt interface between two stoichiometric slabs in vacuum, at 0 K, with the film strained to the substrate. Indices are on the axes of each space group's standard setting. Each crystal was relaxed beforehand in r²SCAN+rVV10 in VASP. The learned potential PET-MAD ranked its faces and endings, and with D3 chose the arrangement, and but for magnetic metals and some other magnets set the film's thinning and inner displacements and each slab's far face, which DFT holds as they are. r²SCAN+rVV10 in our DFT code (PAW, 480 eV, dipole correction) relaxed up to 6 Å on each side of the interface, and the same atoms of each slab alone, for up to three pairs of endings. The values are those of the pair with the highest work of separation less the cost of its two cuts, which is the potential's less what the bare slabs gain in DFT.", "check_against_measurements": {"summary": "The works were compared with published values for 30 pairs. The 6 pairs of solid elements, whose values rest on estimated surface energies, were 0.27 J/m² off (root mean square), but the 24 of a metal on a carbide, nitride or boride, mostly measured as liquid drops and then raised by 28% (the median by which the solid metals' calculated surface energies exceed their liquids' measured surface tensions), were 1.3 J/m² too high on average, and their differences hardly beat predicting none (1.15 against 1.26 J/m²). The work functions of 41 faces, nearly all of elements, were 0.31 eV off, and 0.11 eV too low on average. Works between other compounds, and the distance, are unchecked. About a fifth of the library was added after this comparison: most of its magnets, ordered alloys and semimetals, every crystal of over 24 atoms, and those with Pr, Nd or a noble gas.", "properties": {"work of separation": {"bar": "missed, with an error in a change of 1.18 J/m², against a bar of 0.45 and 1.44 for predicting no change", "least_change_taken_as_resolved": "1.45 J/m²"}, "contact potential": {"bar": "missed, with an error in a change of 0.41 eV, against a bar of 0.30 and 0.82 for predicting no change", "least_change_taken_as_resolved": "0.45 eV"}}}, "warnings": ["Nothing tests how far the two crystals would react in time, or whether this interface could be grown. Other faces, endings or oxygen contents can give very different values."], "substrate": {"formula": "YMg", "space_group": "Pm-3m", "lattice_lengths_A": [3.802, 3.802, 3.802], "face": "(111)", "cells_in_the_ending": 1, "outer_planes_before_relaxing": "Y, Mg at 1.1 Å, Y at 2.2 Å", "on_the_relaxed_bare_face": "each element's outermost atom lies at a depth of 0.0 Å for Y and 1.0 Å for Mg", "bare_work_function_eV": 2.79}, "film": {"formula": "Ta4AlC3", "space_group": "P6_3/mmc", "lattice_lengths_A": [3.118, 3.118, 24.13], "face": "(0001)", "cells_in_the_ending": 1, "outer_planes_before_relaxing": "Al, Ta at 2.2 Å", "on_the_relaxed_bare_face": "each element's outermost atom lies at a depth of 0.0 Å for Al, 2.2 Å for Ta and 3.5 Å for C", "note": "The lattice lengths are the unstrained crystal's, and the bare levels the strained film's.", "bare_work_function_eV": 4.43}, "fit": "3 cells of Ta₄AlC₃(0001) on 1 of YMg(111), with [01-10] along [10-1], in 25.0 Å² and 36 atoms; the film is strained by −0.4% and −0.4% in the plane and +0.6% along its normal", "values": {"work_of_separation_J_per_m2": 3.29, "shortest_distance_across_A": 2.92, "contact_potential_eV": 1.64}, "standard_errors": {}, "definitions": {"work_of_separation_J_per_m2": "The energy to part the interface into two relaxed slabs, with the film still strained.", "shortest_distance_across_A": "The shortest distance between an atom of the substrate and one of the film.", "contact_potential_eV": "The film's work function less the substrate's, on the bare faces that join."}, "search": ["the learned potential PET-MAD, with D3's dispersion, relaxed 32 placings of 4 pairs of endings, and has a work of separation of 2.98 J/m² for this one", "YMg ends, before relaxing and in one cell of its face, in Y, Mg at 1.1 Å, Y at 2.2 Å", "Ta₄AlC₃ ends, before relaxing and in one cell of its face, in Al, Ta at 2.2 Å"], "other_endings": ["in the same DFT with Ta₄AlC₃ ending in Ta, C at 1.2 Å, Ta at 2.5 Å, which ranks 0.49 J/m² behind: contact potential +2.14 eV and work of separation 2.79 J/m², with a bare work function of 4.93 eV for Ta₄AlC₃ and Ta–Mg nearest across (its joined cell's furthest atom, of Y, moved 0.74 Å)", "in the same DFT with YMg ending in Mg, Y at 1.1 Å, Mg at 2.2 Å and Ta₄AlC₃ ending in Ta, C at 1.2 Å, Ta at 2.5 Å, which ranks 0.50 J/m² behind: contact potential +1.43 eV and work of separation 2.78 J/m², with a bare work function of 3.49 eV for YMg, a bare work function of 4.93 eV for Ta₄AlC₃ and Ta–Mg nearest across (its joined cell's furthest atom, of Mg, moved 1.30 Å; less sure, for a rearranged joined cell)"], "bonding": "shortest distance across 2.92 Å (Al–Mg, the film's atom first); contacts within 1.17 times their covalent radii and 0.7 Å of both atoms' shortest: Al–Mg 12.0 per nm² at 2.92 Å, Al–Y 35.9 per nm² at 3.10–3.51 Å, Ta–Y 4.0 per nm² at 3.73 Å", "structure": {"cell_A": [[5.377, 0.0, 0.0], [-2.689, 4.657, 0.0], [0.0, 0.0, 35.84]], "symbols": "Mg Y Mg Y Mg Y Mg Y Mg Y Mg Y Ta C Ta C Ta C Ta Al Ta C Ta C Ta C Ta Al Ta C Ta C Ta C Ta Al", "substrate_atoms": 12, "positions_from_the_learned_potential_A": [[0.0, 3.1, 6.53], [2.69, 1.54, 7.57], [2.69, 4.65, 8.33], [-0.0, 3.1, 9.57], [2.69, 1.55, 10.75], [0.0, 0.0, 11.75], [0.0, 3.1, 12.85], [2.69, 1.56, 13.97], [0.0, 0.01, 14.93], [-0.0, 3.12, 16.41], [2.69, 1.57, 17.09], [0.0, 0.02, 17.99], [-0.0, 3.11, 29.31], [-1.79, 3.11, 28.1], [-0.89, 1.56, 26.81], [0.0, 3.11, 25.48], [-1.79, 3.11, 24.15], [4.5, 1.51, 22.87], [-0.0, 3.11, 21.78], [-1.35, 2.38, 19.51], [-0.0, 0.01, 29.31], [3.58, 0.01, 28.1], [1.8, 3.11, 26.81], [0.0, 0.0, 25.48], [3.59, 0.0, 24.15], [1.82, 3.15, 22.87], [5.38, 0.0, 21.44], [2.72, 0.0, 19.51], [2.69, 1.56, 29.31], [0.9, 1.56, 28.1], [1.8, 0.01, 26.81], [2.69, 1.56, 25.48], [0.89, 1.55, 24.15], [1.74, 0.01, 22.87], [2.69, 1.56, 21.76], [1.32, 2.33, 19.51]], "relaxed_positions_A": [[0.0, 3.1, 6.53], [2.69, 1.54, 7.57], [2.69, 4.65, 8.33], [-0.0, 3.1, 9.57], [2.69, 1.55, 10.75], [0.0, 0.0, 11.75], [0.0, 3.1, 12.85], [2.69, 1.55, 14.01], [0.0, 0.0, 14.92], [0.01, 3.11, 16.42], [2.69, 1.56, 17.11], [0.01, 0.01, 17.98], [-0.0, 3.11, 29.48], [-1.79, 3.11, 28.27], [-0.89, 1.56, 26.98], [0.0, 3.11, 25.65], [-1.8, 3.11, 24.32], [4.5, 1.53, 23.04], [0.0, 3.11, 21.89], [-1.34, 2.36, 19.57], [-0.0, 0.01, 29.48], [3.58, 0.01, 28.27], [1.8, 3.11, 26.98], [0.0, 0.0, 25.65], [3.59, 0.0, 24.32], [1.81, 3.13, 23.04], [5.38, 0.0, 21.7], [2.72, -0.01, 19.57], [2.69, 1.56, 29.48], [0.9, 1.56, 28.27], [1.8, 0.01, 26.98], [2.69, 1.56, 25.65], [0.89, 1.54, 24.32], [1.77, 0.01, 23.04], [2.69, 1.56, 21.88], [1.33, 2.32, 19.57]], "largest_force_eV_per_A": 0.072}, "run_times": ["structure search with the learned potential PET-MAD and D3 (36 atoms): 112 s on 16 vCPUs (AMD EPYC).", "r²SCAN+rVV10 relaxation of a slab in our DFT code, 7 runs (12 to 36 atoms): 11 to 114 s each on 16 vCPUs (AMD EPYC).", "r²SCAN+rVV10 single point of a slab in our DFT code, 7 runs (12 to 36 atoms): 17 to 87 s each on 16 vCPUs (AMD EPYC)."]}